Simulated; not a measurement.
{"formula": "Na3Co5O10", "space_group": "Cm", "property": "refractive index and optical absorption", "method": {"name": "r²SCAN+U by independent particles, moved to HSE06's gap, without excitons, local fields, phonons or spin–orbit coupling", "program": "dft", "known_error": "We have no test on magnets, and in our tests on 54 other crystals with direct gaps over 1.2 eV, it missed the refractive index measured below the gap by 3% on average."}, "notes": ["In a magnet one shift for all transitions is crude, and those within an ion's own shell, which colour many such crystals, are missing.", "The onsets share the error of HSE06's gap. In our tests on 44 magnetic insulators of 3d metals, HSE06 missed the measured gap, mostly an edge of absorption, by 0.7 eV on average, and was usually too wide.", "The remaining notes are on the crystal's structure and ground state.", "In our tests on oxides, the gap in r²SCAN with a U missed measured ones by 0.5 eV on average, and was about as often too wide as too narrow.", "r²SCAN+U can choose the wrong magnetic order, or give one to a crystal that really has none."], "values": {"refractive_index_at_long_wavelengths": 2.34, "electronic_permittivity": 5.49, "refractive_index_at_589_nm": 2.56, "refractive_index_at_589_nm_by_polarisation": {"perpendicular to the ab plane": 2.18, "at 9° from b": 2.72, "at 9° from a": 2.74}, "birefringence_at_long_wavelengths": 0.418, "birefringence_at_589_nm": 0.561, "abbe_number": null, "onset_of_direct_absorption_at_1_per_μm_eV": 2.71, "onset_above_band_gap_eV": 0.0, "onset_of_direct_absorption_at_10_per_μm_eV": 2.75, "direct_absorption_at_589_nm_per_μm": 0, "efficiency_of_an_ideal_solar_cell_0.5_μm_thick_by_direct_absorption_percent": 8.6}, "structure": {"cell": {"a": 4.861, "b": 14.138, "c": 5.689, "beta": 106.82}, "sites": [["Na", "2a", 0, 0, 0], ["Na", "4b", 0.0148, 0.1997, 1.0006], ["Co", "2a", 0.8468, 0, 0.4894], ["Co", "4b", 0.3467, 0.3, 0.4918], ["Co", "4b", 0.3508, 0.1003, 0.5024], ["O", "2a", 0.2404, 0, 0.6729], ["O", "2a", 0.4477, 0, 0.323], ["O", "4b", 0.2426, 0.2007, 0.6765], ["O", "4b", 0.2442, 0.4001, 0.6744], ["O", "4b", 0.4487, 0.1985, 0.3138], ["O", "4b", 0.4629, 0.3994, 0.3143]], "relaxed_in": "r²SCAN+U (U = 2.3 eV on Co)", "starting_structure": "a calculated one from the Materials Project"}, "ground_state": {"method": "r²SCAN+U", "program": "dft", "energy_above_hull_meV_per_atom": 18, "magnetic_order": "antiferromagnetic"}, "notes_on_the_results": {"notes": ["Every transition is moved up by 1.01 eV, which makes the least direct gap 2.71 eV, as in HSE06. That is also its band gap.", "The transition across r²SCAN+U's least direct gap is weak: its Kane energy 2|p|²/m is 0.24 eV, as a mean over polarisations. That is summed over the 2 transitions within about 0.03 eV of the lowest. The first transition at that point whose mean Kane energy is 1 eV or more lies 2.58 eV higher. But absorption is strong just above that gap, so the transition across the least direct gap doesn't describe the edge.", "The polarisations' onsets lie close together: their spread, from where one reaches 1 per μm to where all do, is 0.05 eV.", "Up to 10 eV, the mean ε₂, smoothed by 0.1 eV, has peaks of 4.3 at 3.2 eV, 5.4 at 4.1 eV and 8.0 at 5.3 eV.", "The mean index rises by 0.2918 from 656 to 486 nm, for an Abbe number of 5.4, which doesn't count, since the crystal absorbs at or near those wavelengths.", "Sunlight (AM1.5G) offers 3.9 mA/cm² above the band gap of 2.71 eV, of which a film 500 nm thick on a mirror, with no reflection at its front, absorbs 3.9. With only the radiative loss of a perfect absorber with that gap, a film's efficiency would be 8.6%.", "The remaining notes are on the crystal's structure and ground state.", "Another structure of this formula, one built by analogy with a form of Na₃Ni₅O₁₀, in space group P-1, lies 9 meV per atom below the crystal."]}, "run_times": {"this_property": ["HSE06 single point with band energies (36 atoms, 24 k-points, bands at 6 k-points, spin-polarised): 3.5 min on 16 vCPUs (AMD EPYC).", "r²SCAN+U single point with independent-particle optics (36 atoms, 120 k-points, 312 bands, k·p interpolation between the k-points, spin-polarised): 12 min on 16 vCPUs (Intel Xeon).", "r²SCAN+U single point with independent-particle optics (36 atoms, 120 k-points, 1 k-point for the optics, 98 empty bands, spin-polarised): 19 min on 16 vCPUs (Intel Xeon).", "Together these used 9.1 vCPU-hours."]}}